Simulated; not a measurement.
{"formula": "Gd0.375Y0.625VO4", "space_group": "I4_1/amd", "property": "random alloy", "of": {"alloy": "Gd1-xYxVO4", "x": 0.625}, "method": {"name": "r²SCAN on a special quasirandom cell of 96 atoms, at 0 K and without the entropy of mixing; the gap is HSE06's without spin–orbit coupling, from that cell's highest filled level to its lowest empty one", "program": "The DFT code, and icet 4.0 for the arrangement"}, "notes": ["The gap is that of one small arrangement, whose outermost levels may lie on a few atoms, so it can differ in a larger cell.", "In our tests two codes' mixing energies differed by up to 1.3 meV per atom, which here would be 0.03 eV in the interaction parameter.", "r²SCAN can choose the wrong magnetic order for an end member, or give one to a crystal that really has none.", "The distances are means over each shared site's 8 nearest atoms."], "structure": {"origin_choice": 2, "cell": {"a": 7.161, "c": 6.305}, "sites": [[{"Gd": 0.375, "Y": 0.625}, "4a", 0, 0.75, 0.125], ["V", "4b", 0, 0.25, 0.375], ["O", "16h", 0, 0.0666, 0.2021]], "relaxed_in": "r²SCAN", "starting_structure": "one between the relaxed GdVO4 and YVO4, both begun in the structure of GdVO4, which is a measured one from the Crystallography Open Database"}, "values": {"band_gap_eV": 4.5, "mixing_energy_meV_per_atom": 0.6, "interaction_parameter_eV_per_shared_site": 0.015, "formation_energy_eV_per_atom": -3.277, "net_spin_moment_μB_per_atom": 0.0, "mean_sizes_of_spin_moments_in_atomic_spheres_μB": {"Gd": 6.87}, "density_g_per_cm3": 4.71, "volume_Å3_per_atom": 13.47, "volume_above_vegards_law_percent": 0.0, "mean_nearest_neighbour_distances_Å": {"Gd–O": 2.4, "Y–O": 2.37}}, "ground_state": {"method": "r²SCAN", "program": "dft", "energy_above_hull_meV_per_atom": 1}, "notes_on_the_results": {"notes": ["The cell's spins were started in the antiferromagnetic order that was found for GdVO4. No other start was tried, so a lower state may exist, and a real alloy's spins may be disordered. The mixing energy is taken from each end member's own lowest state, which for YVO4 has no moments.", "The search for the arrangement kept half of the Y atoms on the sites of each direction of spin, as a random alloy has them on average. The cell is partly ordered, since its pairs' correlations miss a random alloy's by up to 0.31, so its mixing energy may differ from a random alloy's.", "The structure is the supercell's average, in GdVO4's symmetry, and the atoms lie up to 0.03 Å from its sites. A learned potential took the relaxation's first steps, and DFT finished it.", "The formation energy is relative to hcp Y (ferromagnetic in r²SCAN, unlike the real metal; the moments lower that metal by about 40 meV per Y atom), ferromagnetic hcp Gd, bcc V and O₂ molecules."], "on_the_method": {"known_error": "In our tests on 35 oxides of early transition metals to which it gave over 4 eV, HSE06's gap was always wider than the measured one, mostly an edge of absorption, by 1.0 eV on average."}}, "run_times": {"this_property": ["r²SCAN single point, 10 runs (spin-polarised): from 5 s (12 atoms, 4×4×4 k-mesh) to 24 s (12 atoms, 6×6×6 k-mesh) on 4 vCPUs, summing to 2.2 min.", "r²SCAN single point (96 atoms, 36 k-points, spin-polarised): 4.7 min on 16 vCPUs (Intel Xeon).", "r²SCAN relaxation, 2 runs (12 atoms, spin-polarised, 6 steps): 19 s (4×4×4 k-mesh) and 19 s (32 k-points) on 4 vCPUs (Intel Xeon).", "r²SCAN relaxation (96 atoms, 8 k-points, spin-polarised, 5 steps): 21 min on 16 vCPUs (Intel Xeon).", "r²SCAN single point with band energies, 3 runs (spin-polarised): from 14 s (12 atoms, 6×6×6 k-mesh, bands at 60 k-points) to 15 min (96 atoms, 36 k-points, bands at 36 k-points) on 16 vCPUs, summing to 24 min.", "r²SCAN single point with band energies (12 atoms, 6×6×6 k-mesh, bands at 4 k-points, spin-polarised): 25 s on 4 vCPUs (Intel Xeon 6975P-C).", "The learned potential PET-OMat, first guess at the structure, which DFT may not use (12 atoms): 8 s on 4 vCPUs (AMD EPYC).", "r²SCAN single point, 2 runs (12 atoms): 10 s (256 k-points) and 11 s (4×4×4 k-mesh, spin-polarised) on 4 vCPUs (Intel Xeon).", "r²SCAN relaxation (12 atoms, 4×4×4 k-mesh, 6 steps): 11 s on 4 vCPUs (Intel Xeon).", "r²SCAN single point with band energies, 3 runs (12 atoms, 4×4×4 k-mesh): from 8 s (bands at 9 k-points) to 14 s (bands at 60 k-points) on 4 vCPUs (Intel Xeon), summing to 30 s.", "The learned potential PET-OMat, relaxations of the shaken end members, with the choice of their supercell (96 atoms): 37 s on 4 vCPUs (AMD EPYC).", "icet and the learned potential PET-OMat, search for a special quasirandom structure, and its relaxation to start DFT from, 2 runs (96 atoms): 27 s each on 4 vCPUs (AMD EPYC).", "HSE06 single point with band energies (96 atoms, 8 k-points, bands at 1 k-point, spin-polarised): 12 min on 32 vCPUs (Intel Xeon).", "Together these used 20 vCPU-hours.", "Its runs, timed or not, include those on its pure end members."]}}